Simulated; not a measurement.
{"formula": "NaV6O11", "space_group": "Cmc2_1", "property": "band gap", "method": {"name": "HSE06, without phonons or spin–orbit coupling", "program": "dft", "known_error": "In our tests on seven magnetic oxides of Ti or V, HSE06's gap was 0.9 to 2.2 eV wider than the measured one."}, "notes": ["The least direct gap is taken within one spin.", "HSE06's band edges were sought on its k-mesh, at points where the ground state's bands lie at or near their edges, and where its own levels pointed to a narrower gap. So a place that symmetry doesn't fix is usually taken from those bands, and is only rough.", "HSE06 can hold up moments and open a false gap in a compound that is really a metal, as many with one d electron or a mixed valence are.", "Coordinates of k are in the reciprocal axes of the conventional cell.", "The remaining notes are on the crystal's structure and ground state.", "r²SCAN+U can choose the wrong magnetic order, or give one to a crystal that really has none."], "values": {"band_gap_eV": 1.42, "gap_type": "indirect, but nearly direct", "valence_top_at": "near k = (0.52, 0, 0.31)", "conduction_bottom_at": "zone-boundary point k = (0.5, 0.5, 0)", "least_direct_gap_eV": 1.43, "least_direct_gap_at": "zone-boundary point k = (0.5, 0.5, 0)", "sizes_of_the_largest_moments_within_atomic_spheres_μB": {"V": 1.5}}, "structure": {"cell": {"a": 5.7, "b": 10.143, "c": 13.044}, "sites": [["Na", "4a", 0, 0.157, 0.0069], ["V", "4a", 0, 0.0063, 0.2634], ["V", "4a", 0, 0.1682, 0.5142], ["V", "4a", 0, 0.5021, 0.9104], ["V", "4a", 0, 0.5021, 0.6178], ["V", "8b", 0.2592, 0.2534, 0.2655], ["O", "4a", 0, 0.1582, 0.6755], ["O", "4a", 0, 0.165, 0.3528], ["O", "4a", 0, 0.3276, 0.8471], ["O", "4a", 0, 0.3196, 0.1879], ["O", "4a", 0, 0.339, 0.5173], ["O", "8b", 0.2309, 0.4297, 0.0159], ["O", "8b", 0.2342, 0.0862, 0.8446], ["O", "8b", 0.2477, 0.0832, 0.1905]], "relaxed_in": "r²SCAN+U (U = 1 eV on V)", "starting_structure": "a calculated one from the Materials Project"}, "ground_state": {"method": "r²SCAN+U", "program": "dft", "energy_above_hull_meV_per_atom": 27, "band_gap_eV": 0.5, "magnetic_order": "ferromagnetic"}, "notes_on_the_results": {"notes": ["Both edges belong to the majority spin."]}, "run_times": {"this_property": ["HSE06 single point with band energies, 2 runs (36 atoms, 24 k-points, spin-polarised): 3.2 min (bands at 1 k-point) and 3.5 min (bands at 6 k-points) on 16 vCPUs (AMD EPYC)."]}}